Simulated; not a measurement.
{"material": "amorphous La₂Si₂O₇ on SiGe", "family": "amorphous insulators on silicon, germanium and other cubic channels", "design": {"channel": "SiGe", "host": "Si", "guest": "La", "share": 0.5, "nitrogen": 0}, "what": "one cell of amorphous La₂Si₂O₇", "formula": "La18O63Si18", "method": "Quenched from the melt with the learned potential PET-MAD, which also gave the vibrations, and relaxed with its cell in r²SCAN (our DFT code). The gap with vibrations is from one snapshot, so its difference from the gap at rest is noisy. A gap is at Γ. It passes over one filled level for every 20 anions, and up to as many empty ones that are spread over fewer than ten atoms. The optical permittivity is from r²SCAN in VASP.", "check_against_measurements": {"summary": "This method failed its check, against internal photoemission from one group on 12 channels and photoemission from seven groups on silicon. Between channels, a change in the insulator's conduction edge over the channel's valence edge was 0.68 eV off (root mean square), where 0.5 was allowed and predicting no change gives 0.70. A change of insulator was 0.69 eV off for electrons, against 0.64, and 0.87 for holes, against 0.92. Without silica, both were about twice as far off as predicting no change. Against internal photoemission, the conduction edges of insulators other than silica lay 0.5 eV too low on silicon, on average, and 0.5 eV too high on germanium. Barriers for holes were 0.7 eV too high on average, and Al₂O₃'s and HfO₂'s on silicon 0.9 to 2.3 eV too high. Nine of the alloy channels weren't compared, SiGe among them. The channel's gap, which the barrier for electrons subtracts, is unchecked, as are the density, the permittivity and the bonds.", "properties": {}}, "caveats": ["By our own rule, a cell is partly crystallised if its cations' strongest Bragg peak is over half a perfect crystal's. Glassy ones have 0.15 to 0.4 of it, and some lie between.", "The hybrid's gaps of these glasses can miss those of real films by about 2 eV either way. Silica's is 9.9 eV against a measured 8.9 (Afanas'ev and Stesmans, 2000)."], "quench_ps": 13.8, "partly_crystallised": false, "density_g_cm3": 4.532, "optical_permittivity_zz": 3.188, "gap_ev": {"r2scan": 4.91, "hse06": 5.601, "dielectric_dependent_pbe0": 6.922, "dielectric_dependent_pbe0_with_vibrations": 7.218}, "cations": {"La": {"anions_around": 7.111, "median_bond_angstrom": 2.539}, "Si": {"anions_around": 4.0, "median_bond_angstrom": 1.628}}, "largest_force_left_ev_angstrom": 0.025, "structure_from_learned_potential": {"lattice_angstrom": [[11.364, 0.0, 0.0], [0.0, 11.364, 0.0], [0.0, 0.0, 11.364]], "sites_fractional": [["Si", 0.4625, 0.8201, 0.3604], ["Si", 0.1119, 0.7512, 0.4304], ["O", 0.1448, 0.8039, 0.5578], ["La", 0.8428, 0.559, 0.3301], ["La", 0.4825, 0.5298, 0.5033], ["O", 0.2958, 0.5919, 0.6138], ["Si", 0.4123, 0.0582, 0.8398], ["La", 0.0005, 0.7642, 0.1669], ["O", 0.473, 0.3328, 0.6183], ["O", 0.773, 0.9228, 0.4203], ["Si", 0.9697, 0.2772, 0.4106], ["O", 0.7041, 0.5191, 0.4904], ["O", 0.6065, 0.13, 0.6047], ["La", 0.6624, 0.937, 0.6337], ["O", 0.4281, 0.6921, 0.8147], ["O", 0.1724, 0.1276, 0.0203], ["O", 0.8686, 0.0814, 0.7242], ["Si", 0.2039, 0.7483, 0.9722], ["O", 0.9097, 0.0071, 0.9496], ["O", 0.1081, 0.4675, 0.8854], ["La", 0.7645, 0.0346, 0.2234], ["Si", 0.5578, 0.6563, 0.7591], ["O", 0.0487, 0.3488, 0.3165], ["O", 0.188, 0.7102, 0.8364], ["O", 0.959, 0.7555, 0.414], ["O", 0.9664, 0.9654, 0.2299], ["O", 0.3786, 0.1031, 0.2543], ["O", 0.6931, 0.3862, 0.9782], ["La", 0.9625, 0.3781, 0.7655], ["O", 0.4345, 0.1778, 0.4519], ["Si", 0.0185, 0.0443, 0.3354], ["O", 0.6043, 0.1257, 0.3046], ["La", 0.2708, 0.9847, 0.1334], ["O", 0.9229, 0.1548, 0.3448], ["La", 0.5977, 0.34, 0.2215], ["Si", 0.3548, 0.3526, 0.0414], ["Si", 0.4787, 0.0825, 0.3499], ["Si", 0.6475, 0.766, 0.1961], ["O", 0.0417, 0.903, 0.7872], ["La", 0.2501, 0.2742, 0.3414], ["O", 0.8518, 0.3584, 0.4349], ["O", 0.7862, 0.7356, 0.2035], ["Si", 0.2013, 0.1822, 0.8948], ["Si", 0.7378, 0.3847, 0.5219], ["La", 0.2844, 0.5099, 0.8131], ["Si", 0.8904, 0.8707, 0.4772], ["O", 0.2509, 0.4144, 0.4871], ["O", 0.4866, 0.9527, 0.4156], ["O", 0.4725, 0.2874, 0.0737], ["O", 0.8655, 0.8366, 0.6121], ["O", 0.9247, 0.7716, 0.9442], ["O", 0.6354, 0.8976, 0.1402], ["O", 0.4538, 0.9462, 0.7575], ["O", 0.5763, 0.6821, 0.1033], ["O", 0.2871, 0.2995, 0.9209], ["O", 0.5629, 0.7398, 0.6408], ["Si", 0.8105, 0.057, 0.8518], ["La", 0.775, 0.5828, 0.999], ["O", 0.0325, 0.2379, 0.5317], ["O", 0.1357, 0.6084, 0.4314], ["Si", 0.9937, 0.8938, 0.9189], ["O", 0.6277, 0.311, 0.4593], ["O", 0.9161, 0.3413, 0.9847], ["O", 0.1657, 0.6503, 0.0699], ["O", 0.2617, 0.3613, 0.1516], ["O", 0.9958, 0.9748, 0.4634], ["O", 0.4123, 0.0132, 0.976], ["O", 0.3764, 0.4902, 0.0019], ["O", 0.452, 0.4839, 0.3057], ["O", 0.2729, 0.089, 0.8058], ["O", 0.399, 0.7384, 0.4562], ["O", 0.3308, 0.791, 0.0159], ["O", 0.0825, 0.514, 0.6388], ["O", 0.7664, 0.1859, 0.9008], ["O", 0.5889, 0.7537, 0.3283], ["O", 0.7247, 0.4879, 0.203], ["O", 0.1534, 0.802, 0.3062], ["La", 0.6008, 0.3244, 0.7942], ["La", 0.3382, 0.7968, 0.6549], ["O", 0.9467, 0.57, 0.1492], ["O", 0.5465, 0.5195, 0.7255], ["O", 0.4914, 0.1708, 0.824], ["O", 0.7031, 0.9657, 0.8391], ["La", 0.3757, 0.6228, 0.172], ["O", 0.1496, 0.0888, 0.3194], ["La", 0.9847, 0.6962, 0.7342], ["La", 0.056, 0.0671, 0.6598], ["Si", 0.5338, 0.2318, 0.5421], ["La", 0.5344, 0.8449, 0.9539], ["O", 0.0931, 0.2151, 0.8078], ["O", 0.3946, 0.8293, 0.2375], ["O", 0.8761, 0.5538, 0.8166], ["O", 0.6542, 0.6919, 0.8575], ["La", 0.074, 0.4327, 0.0803], ["O", 0.1154, 0.8699, 0.003], ["O", 0.7651, 0.3507, 0.6547], ["Si", 0.1865, 0.5272, 0.5409], ["Si", 0.7891, 0.2834, 0.0074], ["O", 0.7647, 0.2215, 0.1317]]}, "structure_after_r2scan": {"lattice_angstrom": [[11.827, 0.169, 0.151], [0.169, 11.441, 0.151], [0.151, 0.151, 10.874]], "sites_fractional": [["Si", 0.4678, 0.8232, 0.3504], ["Si", 0.1262, 0.762, 0.4162], ["O", 0.1609, 0.815, 0.5439], ["La", 0.8445, 0.5469, 0.3385], ["La", 0.4868, 0.5287, 0.5092], ["O", 0.2912, 0.5926, 0.6116], ["Si", 0.4172, 0.0486, 0.8385], ["La", 0.9872, 0.7627, 0.1664], ["O", 0.5008, 0.3244, 0.6158], ["O", 0.7837, 0.9183, 0.4211], ["Si", 0.9699, 0.2779, 0.4093], ["O", 0.6943, 0.4998, 0.4948], ["O", 0.6032, 0.0977, 0.5842], ["La", 0.6596, 0.9126, 0.6318], ["O", 0.4148, 0.6941, 0.8262], ["O", 0.1764, 0.135, 0.0131], ["O", 0.9137, 0.1383, 0.7409], ["Si", 0.1896, 0.7505, 0.9752], ["O", 0.9099, 0.0121, 0.9525], ["O", 0.1007, 0.474, 0.8753], ["La", 0.7593, 0.038, 0.2262], ["Si", 0.5379, 0.6492, 0.7672], ["O", 0.033, 0.3582, 0.3066], ["O", 0.1855, 0.718, 0.8323], ["O", 0.9803, 0.7602, 0.4101], ["O", 0.9593, 0.9664, 0.2325], ["O", 0.3579, 0.1013, 0.2608], ["O", 0.7015, 0.3903, 0.9863], ["La", 0.9631, 0.3727, 0.758], ["O", 0.4423, 0.1867, 0.4451], ["Si", 0.0085, 0.0445, 0.3381], ["O", 0.584, 0.1197, 0.2754], ["La", 0.2524, 0.984, 0.1387], ["O", 0.9202, 0.159, 0.3501], ["La", 0.5962, 0.351, 0.2185], ["Si", 0.3493, 0.3612, 0.0511], ["Si", 0.468, 0.0839, 0.3414], ["Si", 0.6611, 0.7668, 0.2038], ["O", 0.0315, 0.9078, 0.775], ["La", 0.2367, 0.2598, 0.3579], ["O", 0.8628, 0.3555, 0.4661], ["O", 0.7923, 0.7298, 0.2227], ["Si", 0.2173, 0.1938, 0.8864], ["Si", 0.7346, 0.3679, 0.5337], ["La", 0.2796, 0.518, 0.821], ["Si", 0.8978, 0.8657, 0.4803], ["O", 0.2536, 0.4173, 0.4808], ["O", 0.4719, 0.953, 0.4131], ["O", 0.4757, 0.3122, 0.0599], ["O", 0.8645, 0.8113, 0.6127], ["O", 0.9225, 0.7762, 0.9459], ["O", 0.6532, 0.895, 0.1354], ["O", 0.455, 0.9338, 0.7577], ["O", 0.6005, 0.6799, 0.1119], ["O", 0.2968, 0.3084, 0.92], ["O", 0.5393, 0.7142, 0.6299], ["Si", 0.8299, 0.0778, 0.8426], ["La", 0.7715, 0.5857, 0.0007], ["O", 0.0566, 0.2366, 0.5159], ["O", 0.1656, 0.6212, 0.4081], ["Si", 0.9865, 0.8976, 0.9144], ["O", 0.6524, 0.2842, 0.4521], ["O", 0.9193, 0.3327, 0.9815], ["O", 0.1459, 0.6493, 0.0717], ["O", 0.2569, 0.3442, 0.1632], ["O", 0.9898, 0.9751, 0.475], ["O", 0.4031, 0.0042, 0.9816], ["O", 0.3452, 0.5029, 0.0257], ["O", 0.4528, 0.4959, 0.305], ["O", 0.288, 0.0967, 0.7972], ["O", 0.3931, 0.7338, 0.4331], ["O", 0.3071, 0.7869, 0.0299], ["O", 0.0761, 0.5252, 0.6133], ["O", 0.7616, 0.185, 0.9139], ["O", 0.5971, 0.7679, 0.3407], ["O", 0.7296, 0.4843, 0.2138], ["O", 0.165, 0.8116, 0.2822], ["La", 0.5864, 0.3181, 0.8207], ["La", 0.3383, 0.7965, 0.6483], ["O", 0.9402, 0.5665, 0.1452], ["O", 0.5201, 0.5109, 0.7518], ["O", 0.5035, 0.1503, 0.8235], ["O", 0.7449, 0.9852, 0.7941], ["La", 0.3308, 0.6325, 0.2122], ["O", 0.1362, 0.0822, 0.3191], ["La", 0.9897, 0.688, 0.7374], ["La", 0.08, 0.0749, 0.6602], ["Si", 0.5486, 0.2175, 0.5354], ["La", 0.5056, 0.825, 0.9829], ["O", 0.1224, 0.2364, 0.7899], ["O", 0.4167, 0.8325, 0.2147], ["O", 0.8755, 0.552, 0.8133], ["O", 0.6358, 0.6955, 0.8521], ["La", 0.069, 0.4299, 0.0797], ["O", 0.1037, 0.8724, 0.0002], ["O", 0.7487, 0.3376, 0.6758], ["Si", 0.1916, 0.5331, 0.5305], ["Si", 0.7948, 0.285, 0.0137], ["O", 0.7698, 0.2307, 0.1487]]}, "run_times": ["r²SCAN and HSE06 on the channel's crystal in our DFT code (8 atoms): 40 s on 16 vCPUs (AMD EPYC).", "melt, quench and vibrations of the glass with PET-MAD, 6 runs (99 atoms): 2,179 to 2,580 s each on 4 vCPUs (AMD EPYC).", "r²SCAN relaxation of the glass in our DFT code, 6 runs (99 atoms): 121 to 336 s each on 16 vCPUs (AMD EPYC, Intel Xeon).", "levels of the glass in our DFT code, once with HSE06 and twice with dielectric-dependent PBE0, 6 runs (99 atoms): 197 to 767 s each on 16 vCPUs (AMD EPYC, Intel Xeon).", "melt and quench of the insulator on the channel with PET-MAD, 10 runs (225 atoms): 513 to 2,473 s each on 16 vCPUs (AMD EPYC, Intel Xeon).", "r²SCAN relaxation of the stack in our DFT code, 10 runs (225 atoms): 178 to 400 s each on 16 vCPUs (AMD EPYC, Intel Xeon)."]}